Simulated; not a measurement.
{"formula": "Na2Se2O7", "space_group": "P-1", "property": "electronic permittivity and Born charges", "method": {"name": "HSE06 perturbation theory, with the ions held, on the structure from r²SCAN", "program": "dft", "known_error": "In our tests of HSE06 on 19 crystals without moments, the electronic permittivity was typically 2% from the measured one, and at worst 35% too low."}, "notes": ["The indices and the reflectance, at normal incidence, hold well below the gap and above the vibrations, and the polarisability is by Clausius and Mossotti's relation. A single permittivity is a mean over directions, and the single index and the reflectance follow from the mean electronic permittivity. The principal indices are listed lowest first, and the birefringence is their spread.", "Tensors have x along a and y in the plane of a and b, and a Born tensor is that of the atom at its site's listed position, with a row for each direction of the field. An element's sites are numbered in the structure's order.", "The structure's stability wasn't tested in HSE06.", "The remaining notes are on the crystal's structure and ground state.", "The gap in r²SCAN is typically 20 to 30% too narrow, by our tests."], "caution": "The crystal's structure or ground state is in some doubt; see the notes after the results.", "structure": {"cell": {"a": 6.974, "b": 6.96, "c": 7.053, "alpha": 82.28, "beta": 65.88, "gamma": 81.57}, "sites": [["Na", "2i", 0.2305, 0.3517, 0.3974], ["Na", "2i", 0.2449, 0.9293, 0.7653], ["Se", "2i", 0.2516, 0.8615, 0.2802], ["Se", "2i", 0.3058, 0.4033, 0.8627], ["O", "2i", 0.1468, 0.4239, 0.1019], ["O", "2i", 0.1329, 0.6904, 0.4489], ["O", "2i", 0.132, 0.9701, 0.1352], ["O", "2i", 0.2452, 0.2727, 0.7267], ["O", "2i", 0.3337, 0.0085, 0.3861], ["O", "2i", 0.4056, 0.6016, 0.7363], ["O", "2i", 0.4785, 0.7477, 0.0873]], "relaxed_in": "r²SCAN", "starting_structure": "a calculated one from the Materials Project"}, "values": {"electronic_permittivity": 2.49, "refractive_index": 1.58, "principal_refractive_indices": [1.554, 1.555, 1.625], "birefringence": 0.071, "reflectance_below_the_gap": 0.05, "electronic_polarisability_Å3_per_formula_unit": 12.2, "electronic_permittivity_tensor": [[2.53, -0.1, -0.06], [-0.1, 2.5, 0.05], [-0.06, 0.05, 2.45]], "born_charges_e": [{"site": "Na1", "mean": 1.2, "tensor": [[1.12, 0.1, 0.01], [0.19, 1.19, 0.03], [-0.03, -0.06, 1.28]]}, {"site": "Na2", "mean": 1.23, "tensor": [[1.24, 0.07, 0.1], [-0.06, 1.26, 0.01], [0.13, 0.01, 1.17]]}, {"site": "Se1", "mean": 3.18, "tensor": [[3.21, -0.39, -0.75], [-0.25, 3.28, 0.55], [-0.05, 0.05, 3.06]]}, {"site": "Se2", "mean": 3.23, "tensor": [[3.63, -0.53, 0.2], [-0.63, 3.32, -0.26], [-0.49, 0.32, 2.75]]}, {"site": "O1", "mean": -1.16, "tensor": [[-1.12, 0.16, 0.23], [0.15, -0.94, -0.17], [0.19, -0.14, -1.43]]}, {"site": "O2", "mean": -1.22, "tensor": [[-1.12, -0.22, 0.37], [-0.1, -1.27, 0.16], [0.21, 0.33, -1.25]]}, {"site": "O3", "mean": -1.24, "tensor": [[-1.47, 0.29, -0.25], [0.33, -1.09, 0.16], [-0.24, 0.15, -1.17]]}, {"site": "O4", "mean": -1.18, "tensor": [[-1.27, -0.3, -0.37], [-0.1, -1.16, -0.1], [-0.14, -0.24, -1.11]]}, {"site": "O5", "mean": -1.23, "tensor": [[-1.15, -0.19, -0.06], [-0.35, -1.42, -0.31], [-0.18, -0.22, -1.14]]}, {"site": "O6", "mean": -1.18, "tensor": [[-0.97, -0.07, 0.03], [-0.21, -1.51, 0.35], [0.13, 0.18, -1.05]]}, {"site": "O7", "mean": -1.62, "tensor": [[-2.1, 1.08, 0.47], [1.01, -1.66, -0.42], [0.46, -0.4, -1.1]]}]}, "ground_state": {"method": "r²SCAN", "program": "dft", "energy_above_hull_meV_per_atom": 0, "magnetic_order": "none"}, "notes_on_the_results": {"notes": ["The remaining notes are on the crystal's structure and ground state.", "Learned potentials relaxed some other structures of this formula and put them higher, and DFT didn't calculate them, so one may still be lower."]}, "run_times": {"this_property": ["HSE06 single point (22 atoms, 12 k-points): 14 s on 16 vCPUs (AMD EPYC).", "HSE06 DFPT permittivity and Born charges with their ground state (22 atoms, 12 k-points, further k-points of its own for the field's response): 1.8 min on 16 vCPUs (AMD EPYC).", "Together these used 32 vCPU-minutes."]}}